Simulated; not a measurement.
{"formula": "BiSiSe3", "space_group": "R-3", "property": "point defect", "of": {"defect": "Bi vacancy"}, "method": {"name": "HSE06 supercell at one k-point, with the atoms held where r²SCAN+rVV10 left them after a search in PBEsol, and corrected for its size", "program": "VASP 6.6.1, with our DFT code for the band gap and the permittivities, and pydefect 0.10.1 for the correction"}, "notes": ["Charges from +3 to −3 were calculated, in a supercell of 50 atoms whose images lie 10.4 Å apart. There, at one mean-value k-point, away from Γ, VASP relaxed 18 defect structures with PBEsol, and then, with r²SCAN+rVV10, the best at each charge that the defect held. A relaxation stops, often at its first step in the second functional, once it is predicted to gain under 4 meV more in the first or 8 meV in the second, and that gain is counted. One that runs out of steps may have up to 50 meV left. The size correction (after Kumagai and Oba) uses a static permittivity of 7 to 29 by axis.", "A shallow level's depth isn't the hybrid's own, since the model takes its mass and permittivity from the study in r²SCAN.", "The remaining notes are on the crystal's structure and ground state.", "The ground state's two gaps alone don't show whether spin–orbit coupling has inverted the bands.", "Without spin–orbit coupling, the gap in r²SCAN+rVV10 of a compound of Pb, Bi or Po can be far wider than the real one, as it is in PbTe and Bi₂Te₃.", "With spin–orbit coupling a gap in r²SCAN+rVV10 is usually too narrow, unless the bands are inverted, so it needn't be nearer the real one than the gap without."], "caution": "Some of these results are doubtful; see the notes after them.", "values": {"host_band_gap_eV": 1.3, "stable_charges": null, "transition_levels": [{"charges": "0/-1", "above_valence_band_eV": null, "below_conduction_band_eV": null}, {"charges": "-1/-2", "above_valence_band_eV": null, "below_conduction_band_eV": null}, {"charges": "-2/-3", "above_valence_band_eV": 0.2, "below_conduction_band_eV": 1.1, "kind": "shallow acceptor"}]}, "structure": {"cell": {"a": 6.797, "c": 20.546}, "sites": [["Bi", "6c", 0, 0, 0.1671], ["Si", "6c", 0, 0, 0.4442], ["Se", "18f", 0.0018, 0.3207, 0.5908]], "relaxed_in": "r²SCAN+rVV10", "starting_structure": "a guess, made by putting other elements into another crystal's structure, and relaxing or resizing it with learned potentials"}, "ground_state": {"method": "r²SCAN+rVV10", "program": "our DFT code", "energy_above_hull_meV_per_atom": 0, "magnetic_order": "none"}, "notes_on_the_results": {"notes": ["VASP then ran HSE06 on three of the defect's structures and on the perfect cell, with the atoms held. Those are the states that were stable in r²SCAN or might become so, and the hybrid hasn't tested any other charge. The valence-band top is the perfect cell's highest level, moved by r²SCAN's step from its k-point to the true top, and the gap of 1.3 eV is HSE06's by our DFT code. These values leave out spin–orbit coupling, which narrows the ground state's gap by 0.52 eV.", "As the Fermi level rises through the gap, the defect's charge seems to go from 0 to −1, then −2, then −3. (0/−1) isn't settled: at a charge of 0, a further hole may well be held like the one before it, but this method can't show by how much. (−1/−2) isn't settled: at a charge of −1, its hole might trap itself in so polar a crystal, and no distortion that would trap it was calculated. (−2/−3) is shallow: no deeper state of its hole was found, and a hydrogen-like model with a calculated band mass of 0.54 free-electron masses binds it by roughly 0.2 eV. It isn't known whether the defect can turn positive.", "Counting from the valence-band top, the study from r²SCAN+rVV10's energies, in the same gap, has (0/−1) not settled; (−1/−3) not settled. Not all of that study's levels are settled.", "At a charge of −3, its 6 nearest Se (at first 2.97 Å away) move about 0.05 Å inwards.", "The study in r²SCAN has these doubts, which the hybrid hasn't tested. Two or more of the vacancy's holes can bond the anions around it in many ways, and the search began from few of those. In our tests on cations' vacancies a wider one lowered some states by over 1 eV, and changed the stable charges of 25 of 38, mostly by adding a positive one low in the gap. So at the charges that hold that many holes the energy may be too high, and a stable charge or a level may be missing or wrong."], "on_the_method": {"known_error": "This sort of defect wasn't checked systematically, but donors' levels deeper than 0.1 eV were 0.3 eV from measured ones on average, and anion vacancies' 0.5 eV."}}, "run_times": {"this_property": ["Our DFT code, r²SCAN single point, 2 runs (10 atoms): 10 s (50 k-points) and 22 s (196 k-points) on 4 vCPUs (Intel Xeon).", "Our DFT code, r²SCAN single point with band energies, 2 runs (10 atoms, 50 k-points): 9 s (bands at 3 k-points) and 19 s (bands at 36 k-points) on 4 vCPUs.", "Our DFT code, HSE06 single point with band energies (10 atoms, 4×4×4 k-mesh, bands at 1 k-point): 2.0 min on 16 vCPUs (Intel Xeon).", "Our DFT code, r²SCAN single point with band energies (10 atoms, 81 k-points, bands at 4 k-points): 10 s on 4 vCPUs (Intel Xeon).", "Our DFT code, r²SCAN DFPT Γ-point phonons, permittivity and Born charges with their ground state (10 atoms, 98 k-points, further k-points of its own for the field's response): 97 s on 16 vCPUs (Intel Xeon).", "pydefect, finite-size charge corrections, 28 runs: 2 to 6 s each on 4 vCPUs, summing to 85 s.", "Its runs, timed or not, include those on the perfect crystal, and the semilocal search for the defect's structures."]}}